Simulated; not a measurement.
{"formula": "Hg3VO2F6", "space_group": "C2/m", "property": "effective masses", "method": {"name": "r²SCAN+U+rVV10 without spin–orbit coupling or phonons, as the bare bands' conductivity masses, averaged over each edge's carriers at 300 K", "program": "The DFT code and BoltzTraP2 26.3.1"}, "notes": ["The layers lie in the ab plane.", "A carrier's mass is the harmonic mean over directions.", "The distance to the next band is the least at one k-point, among the states within 0.1 eV of the edge.", "A density-of-states mass is that of one band with both spins which would hold as many carriers.", "The moments are held in their order, which a real crystal may have lost at 300 K. Another order, even of nearly the same energy, can halve or double a heavy mass.", "These masses can depend strongly on the U, and with the same U two codes differed by a quarter in one of our tests. Real carriers in such a crystal may hop as small polarons, which are left out.", "Coordinates of k are in the reciprocal axes of the conventional cell.", "The remaining notes are on the crystal's structure and ground state.", "In our tests on five chlorides and bromides, the gap in r²SCAN with a U was up to 1.5 eV too narrow. We have tested no fluoride, whose gap may be several eV too narrow.", "r²SCAN+U+rVV10 can choose the wrong magnetic order, or give one to a crystal that really has none.", "A U can give moments to a compound with one d electron that really has none, as it does the metal SrVO₃, and VO₂, whose ions really pair."], "caution": "Some of these results are doubtful; see the notes after them.", "values": {"electron_mass_mₑ": 0.51, "electron_masses_by_direction_mₑ": {"at 3° from a": 0.38, "along b": 0.44, "at 3° from the normal to the ab plane": 0.99}, "electron_mass_within_layers_mₑ": 0.41, "electron_density_of_states_mass_mₑ": 0.42, "effective_density_of_conduction_states_at_300_K_per_cm3": 6.8e+18, "conduction_bottom_at": "Γ", "distance_to_the_next_conduction_band_of_its_spin_eV": 0.52, "distance_to_the_conduction_bottom_of_the_other_spin_eV": 0.03, "hole_mass_mₑ": 9.5, "hole_masses_by_direction_mₑ": {"at 19° from [101]": 6.2, "along b": 9.1, "at 24° from c": 24}, "hole_mass_within_layers_mₑ": 9.0, "hole_density_of_states_mass_mₑ": 8.2, "effective_density_of_valence_states_at_300_K_per_cm3": 5.9e+20, "valence_top_at": "near k = (1, 0.43, −0.5)", "distance_to_the_next_valence_band_of_its_spin_eV": 0.98, "distance_to_the_valence_top_of_the_other_spin_eV": 1.06}, "structure": {"cell": {"a": 12.231, "b": 6.838, "c": 4.522, "beta": 106.14}, "sites": [["Hg", "2a", 0, 0, 0], ["Hg", "4e", 0.25, 0.25, 0], ["V", "2d", 0, 0.5, 0.5], ["O", "4i", 0.1696, 0, 0.0695], ["F", "4i", 0.4099, 0, 0.0948], ["F", "8j", 0.0926, 0.3023, 0.4285]], "relaxed_in": "r²SCAN+U+rVV10 (U = 1 eV on V)", "starting_structure": "a calculated one from the Alexandria database"}, "ground_state": {"method": "r²SCAN+U+rVV10", "program": "dft", "energy_above_hull_meV_per_atom": 25, "magnetic_order": "ferromagnetic", "kind_of_order_is_decided_in_this_method": false}, "notes_on_the_results": {"notes": ["The gap of these bands, 0.88 eV, is well under HSE06's, 2.64, but HSE06 can overstate the gaps of such compounds, so either may be the nearer.", "The remaining notes are on the crystal's structure and ground state.", "The crystal lies 25 meV per atom above another structure of this formula, one from our own calculations in space group R-3m.", "The magnetic order is undecided, since the lowest states are too close to rank with confidence."], "on_the_method": {"known_error": "We have no test on magnets or on bands as narrow as its holes', whose masses depend strongly on the functional and the U, and whose real carriers often hop as small polarons."}}, "run_times": {"this_property": ["r²SCAN+U+rVV10 single point with band energies, 6 runs (12 atoms, 216 k-points, spin-polarised): from 13 s (bands at 1 k-point) to 37 s (bands at 320 k-points) on 16 vCPUs (AMD EPYC), summing to 2.5 min.", "BoltzTraP2, band interpolation and Boltzmann transport (12 atoms, 3 bands, 532 irreducible k-points): 6 s on 4 vCPUs (Intel Xeon).", "Together these used 41 vCPU-minutes."]}}